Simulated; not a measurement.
{"formula": "TiVN2", "space_group": "P4/mmm", "property": "surface energy and work function", "of": {"face": "(1 0 0)", "termination": "half a plane of VN, with TiN at 1.49 Å beneath it as cut"}, "method": {"name": "r²SCAN on a slab", "program": "dft", "known_error": "In our r²SCAN tests on four faces of Fe and Ni, work functions were 0.25 to 1.0 eV too low, and Fe's mean surface energy matched measurement; other magnets' are untested."}, "notes": ["The slab was started in the crystal's magnetic order, and no other was tried at the face.", "The surface stress is rough: in our test on one face of a metal, it went from 0.8 to 1.9 N/m with the mesh and the thickness.", "The moments are sizes, for each element's outermost atoms, however deep those lie. Each is within a sphere whose radius is about 0.4 of its atom's shortest bond, so a change in that bond at the face changes the value by that alone.", "The cut leaves half of one plane on each side, and a face that ends in a whole plane can have very different values.", "The cut breaks 32.2 Ti–V (2.97 Å), 24.1 V–N (2.10 Å), 16.1 Ti–N (2.10 Å), 16.1 V–V (2.97 to 2.98 Å) and 8.0 Ti–Ti (2.98 Å) bonds per nm², for the two new faces together.", "The slab is bare and stoichiometric. A learned potential (PET-OMat) chose its cut and starting positions, from which r²SCAN relaxed it, with its middle held. A reconstruction may have been missed, and no other thickness was tried.", "The remaining notes are on the crystal's structure and ground state.", "r²SCAN can give a metal moments that are too large, or that the real one lacks, and can choose the wrong order."], "caution": "The crystal's structure or ground state is in some doubt; see the notes after the results.", "values": {"surface_energy_J_per_m2": 2.71, "work_function_eV": 4.1, "tensile_surface_stress_averaged_over_directions_N_per_m": 0.4, "outer_atoms_move_out_from_slab_middle_A": {"V": -0.33, "N": -0.14}, "moment_within_spheres_of_topmost_atoms_μB": {"V": 0.67}, "their_moment_within_spheres_in_the_crystal_μB": {"V": 1.44}}, "structure": {"cell": {"a": 2.975, "c": 4.195}, "sites": [["Ti", "1a", 0, 0, 0], ["V", "1d", 0.5, 0.5, 0.5], ["N", "1b", 0, 0, 0.5], ["N", "1c", 0.5, 0.5, 0]], "relaxed_in": "r²SCAN", "starting_structure": "an ordered model of a disordered alloy, made by putting other elements into a structure from the Materials Project or the Crystallography Open Database and relaxing it with the learned potential PET-OMat", "slab": {"atoms": 32, "thickness_A": 11.9, "surface_cell": {"a": 5.14, "b": 5.14, "gamma": 109.5}}}, "ground_state": {"method": "r²SCAN", "program": "dft", "energy_above_hull_meV_per_atom": 25, "magnetic_order": "antiferromagnetic"}, "notes_on_the_results": {"notes": ["Another cut of this face gives 2.94 J/m², as the mean of its two sides.", "The remaining notes are on the crystal's structure and ground state.", "In its magnetic order, a distortion strains the crystal by up to 0.3%, which is averaged out in the structure that is given."]}, "run_times": {"this_property": ["The learned potential PET-OMat, first guess at the structure, which DFT may not use (8 atoms): 9 s on 4 vCPUs (AMD EPYC).", "The learned potential PET-OMat, screening and relaxations of candidate slabs, 3 runs (at most 96 atoms): from 24 s (1 face) to 90 s (12 faces) on 16 vCPUs, summing to 2.4 min.", "r²SCAN relaxation in a fixed cell, 4 runs (spin-polarised, cell with vacuum): from 28 s (24 atoms, 91 k-points, 5 steps) to 1.8 min (32 atoms, 64 k-points, 6 steps) on 16 vCPUs (AMD EPYC), summing to 3.9 min.", "r²SCAN single point, 7 runs (spin-polarised): from 14 s (8 atoms, 2,662 k-points) to 74 s (32 atoms, 121 k-points, cell with vacuum) on 16 vCPUs (AMD EPYC), summing to 5.1 min.", "Together these used 3.0 vCPU-hours.", "These runs were for 4 cuts of its faces together."]}}